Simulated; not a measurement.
{"formula": "Sc3Ni2Si3", "space_group": "Cmcm", "property": "relaxed structure and formation energy", "method": {"name": "r²SCAN", "program": "dft", "known_error": "On alloys and other crystals with few anions or none in our tests, it missed measured formation enthalpies by 0.05 eV per atom and volumes by 1.5% on average. Its competing phases and elements may have used one too. Put on one zero, their energies agreed within 0.13 meV per atom in nine of ten, but about one magnetic run in fifty ended in another state."}, "notes": ["A learned potential took the relaxation's first steps, and DFT finished it. No distortion of lower symmetry was looked for, except any that an order of spins or orbitals brings, so the crystal may be unstable against one.", "The hull is built from a list of measured and predicted phases of these elements, in the same method. Most of those were relaxed by a learned potential and then loosely by DFT, which in a few left the potential's cell as it was.", "In our tests the cohesive energies of 22 transition metals missed by 0.4 eV per atom on average, and a compound carries its elements' errors in proportion.", "The states at the Fermi level are averaged over about 0.1 eV.", "A label such as Sc1 counts that element's sites, in the structure's order.", "The formation energy is relative to hcp Sc (ferromagnetic in r²SCAN, unlike the real metal; the moments lower it by about 40 meV per atom), ferromagnetic fcc Ni and diamond Si.", "Our list of phases has no other structure of this formula, so none was compared."], "structure": {"cell": {"a": 3.967, "b": 9.63, "c": 13.076}, "sites": [["Sc", "4c", 0, 0.1379, 0.25], ["Sc", "8f", 0, 0.4159, 0.111], ["Ni", "8f", 0, 0.2926, 0.5963], ["Si", "4c", 0, 0.8387, 0.25], ["Si", "8f", 0, 0.1175, 0.0389]], "relaxed_in": "r²SCAN", "before_relaxation": {"source": "a measured one from the Crystallography Open Database", "space_group": "Cmcm", "cell": {"a": 3.981, "b": 9.688, "c": 13.111}, "sites": [["Sc", "4c", 0, 0.1375, 0.25], ["Sc", "8f", 0, 0.4166, 0.1117], ["Ni", "8f", 0, 0.2923, 0.5958], ["Si", "4c", 0, 0.8402, 0.25], ["Si", "8f", 0, 0.1155, 0.0389]]}}, "values": {"formation_energy_eV_per_atom": -0.904, "energy_above_hull_meV_per_atom": 0, "cohesive_energy_eV_per_atom": 5.33, "band_gap_eV": 0.0, "states_at_fermi_level_per_eV_per_atom": 0.31, "unenhanced_sommerfeld_coefficient_mJ_per_K2_per_mol_of_atoms": 0.74, "density_g_per_cm3": 4.47, "volume_Å3_per_atom": 15.61, "magnetic_order": "none", "dimensions_of_bonding": 3, "is_polar": false, "nearest_neighbours_Å": {"Ni–Si": 2.29, "Sc–Si": 2.77}, "neighbours": {"Sc1": "5 Si (4 at 2.77 and 1 at 2.88 Å), 4 Ni at 2.90 Å and 6 Sc (2 at 3.24 and 4 at 3.44 Å)", "Sc2": "7 Si at 2.79 to 3.02 Å, 4 Ni (1 at 2.81, 2 at 2.83 and 1 at 2.96 Å) and 5 Sc at 3.24 to 3.63 Å", "Ni": "4 Si (2 at 2.29, 1 at 2.37 and 1 at 2.44 Å) and 6 Sc at 2.81 to 2.96 Å", "Si1": "2 Ni at 2.37 Å (116° apart) and 7 Sc (2 at 2.77, 4 at 2.79 and 1 at 2.88 Å)", "Si2": "3 Ni (2 at 2.29 and 1 at 2.44 Å), 1 Si at 2.48 Å and 6 Sc at 2.77 to 3.02 Å"}, "shortest_distances_of_other_pairs_Å": {"Ni–Ni": 3.31}, "lowest_mixture_of_other_formulas": [{"formula": "ScNiSi", "space_group": "Pnma", "share_of_atoms": 0.562, "formation_energy_eV_per_atom": -0.909, "structure_is_from": "the Materials Project"}, {"formula": "Sc3NiSi3", "space_group": "C2/m", "share_of_atoms": 0.438, "formation_energy_eV_per_atom": -0.89, "structure_is_from": "the Materials Project"}], "energy_above_that_mixture_meV_per_atom": -3}, "measured": ["Measured at an unlisted temperature: a = 3.981 Å, b = 9.688 Å and c = 13.111 Å (Acta Crystallographica C 45, 1853, 1989; COD 2020341). The relaxed volume is 1.2% smaller. In the measured cell, the relaxed fractional coordinates put every atom within 0.02 Å of its measured place.", "Measured: volume 15.80 Å³/atom (diffraction)."], "notes_on_the_results": {"notes": ["The relaxed crystal is itself among the listed phases, one from the Materials Project, and the Materials Project or the COD lists a sample in its space group.", "No lower state came from starting with parallel spins."]}, "run_times": {"relaxation_and_ground_state": ["r²SCAN single point, 2 runs (16 atoms): 16 s (180 k-points, light settings) and 20 s (40 k-points, spin-polarised) on 4 vCPUs (AMD EPYC).", "r²SCAN single point, 3 runs (16 atoms): from 8 s (180 k-points, spin-polarised, light settings) to 15 s (450 k-points) on 16 vCPUs, summing to 33 s.", "r²SCAN relaxation (16 atoms, 160 k-points, 5 steps): 9 s on 16 vCPUs (AMD EPYC).", "r²SCAN single point with band energies (16 atoms, 160 k-points, bands at 198 k-points): 18 s on 16 vCPUs (AMD EPYC).", "Together these used 18 vCPU-minutes."]}}